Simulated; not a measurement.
{"formula": "La3Ge", "space_group": "P4_2/n", "property": "magnetic ground state among collinear orders", "method": {"name": "r²SCAN", "program": "dft", "known_error": "On metals with no moment on V to Ni or in an f shell in our tests, it told rightly whether a magnet has a net moment or is an antiferromagnet in 4 of 7, gave moments to 7 of 18 that have no magnetic order, and made weak magnets' moments several times too large. Its competing phases and elements may have used one too. Put on one zero, their energies agreed within 0.13 meV per atom in nine of ten, but about one magnetic run in fifty ended in another state."}, "notes": ["The moments are spins alone, and a site's is that within a sphere whose radius is about 0.4 of its atom's shortest bond.", "A label such as La1 counts that element's sites, in the structure's order.", "r²SCAN can give a metal moments that are too large, or that the real one lacks, and can choose the wrong order."], "caution": "Some of these results are doubtful; see the notes after them.", "values": {"magnetic_order": "ferrimagnetic", "kind_of_order_is_decided_in_this_method": true, "net_moment_μB_per_formula_unit": 0.43, "magnetisation_T": 0.039, "site_moments_μB": {"La1": [0.15, -0.07], "La2": [0.23, -0.23, 0.07, -0.07], "La3": [0.18, 0.08]}, "spin_polarisation_at_fermi_level_percent": -8, "list_of_orders": [{"order": "the ground state's order (spins opposed in all of the La1–La2 pairs at 3.59 Å, none at 3.62 Å and half of the La2–La3 pairs at 6.06 Å)", "energy_meV_per_magnetic_atom": -20}, {"order": "spins opposed in all of the La1–La2 pairs at 3.59 Å and all of the La2–La3 pairs at 6.06 Å (0.2 μB on only 1/3 of the La)", "energy_meV_per_magnetic_atom": -20}, {"order": "parallel spins on La3 with La1 and La2 opposed (0.2 μB on only 1/6 of the La)", "energy_meV_per_magnetic_atom": -20}, {"order": "parallel spins on La2 with La3 opposed (0.2 μB on only 1/3 of the La)", "energy_meV_per_magnetic_atom": 0}]}, "structure": {"origin_choice": 2, "cell": {"a": 12.829, "c": 6.288}, "sites": [["La", "8g", 0.0276, 0.5714, 0.24], ["La", "8g", 0.1106, 0.2206, 0.0225], ["La", "8g", 0.1385, 0.6657, 0.7214], ["Ge", "8g", 0.0466, 0.2072, 0.5308]], "relaxed_in": "r²SCAN", "starting_structure": "a calculated one from the Open Quantum Materials Database"}, "ground_state": {"method": "r²SCAN", "program": "dft", "energy_above_hull_meV_per_atom": 0}, "notes_on_the_results": {"notes": ["By their coarse meshes of k-points, the list's energies can be several meV off.", "The polarisation is averaged over about 0.1 eV, and is negative since it favours the minority spin.", "Spins are parallel out to 3.59 Å, and opposed in all of the La1–La2 pairs at 3.60 Å and in none of the La2–La2 pairs at 3.66 Å.", "This is the lowest state found from 27 collinear starts. The list's distances and energies, per magnetic atom, are from rougher runs with fewer k-points, on the structure relaxed from parallel spins. With the two compared states relaxed and with the full k-points, this state lies 40 meV per magnetic atom below the state that is the list's zero. The list leaves out further states, from −19.6 up. The atoms that count as magnetic here are half of the La.", "In its magnetic order, a distortion shifts atoms by up to 0.08 Å, which is averaged out in the structure that is given."]}}